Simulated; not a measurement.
{"series": "Gases through monolayer 1H-MoTe₂ with one Te vacancy in the upper face", "what_changes": "the gas", "about": "These values are gathered from the members' own records, and the series may have further members that aren't given here. A pair of members is compared in the methods that have both. The methods disagree on it if two put it in opposite orders, each by more than any stated margin, and it's otherwise too close to tell if one is within that margin. Signs are counted likewise. A percentage is null where the mean size is within the margin. Agreement between methods doesn't show that they're right.", "quantities": [{"quantity": "the lowest unbonded minimum that was found at the opening before any hump of the way through, from above, over the free gas and the empty sheet (negative where it binds), in eV", "methods_and_checks": ["Plane-wave PAW DFT in VASP 6.6.1, on a neutral, free-standing sheet. r²SCAN+rVV10 (in TaS₂ and NbS₂, rev-vdW-DF2) relaxed the minima and paths, which the learned potential PET-MAD-S 1.6 proposed, and the other functionals are single points at its structures. Energies are static, with no zero-point terms. This kind missed four of its five marks against measurements, in r²SCAN+rVV10, one of them only for want of two rates. The barriers out of bilayer silica's cage for Ar, Kr and Xe are 1% under, 11% over and 22% over those that we infer from release temperatures on Ru (Zhong et al., Adv. Funct. Mater. 29, 1806583), so their rise from Ar to Xe is 57% too steep. Ten wells on graphene are 19% deeper in all than values scaled from graphite's, and neon's twice as deep. Three wells' heights are within 4%. Of twelve measured limits on rates through perfect sheets, ten are met, and for two we have no rate. We found no measured barrier for a known vacancy, boundary or hole, so those are unchecked. The search can miss a lower path or minimum. Eight random cases were searched again, harder and from another seed: seven gave the same within 2 meV, and one a top 16% higher. In cells 1.8 times as large, three cases on graphene and h-BN had tops and wells within 7%. The other functionals are at the main one's lattice constant, so part of their spread is strain. In graphene and h-BN, RPBE gains about 0.8 eV for each Å by which the sheet's bonds lengthen in all, which can be most of a low barrier, and rev-vdW-DF2 a third of that. On the chalcogenides that turns the relaxations' noise into up to 0.01 eV, or all of helium's well. "], "members": [{"member": "H₂", "r²SCAN+rVV10": -0.078, "HSE06+D3(BJ)": -0.12, "rev-vdW-DF2": -0.086, "RPBE+D3(0)": -0.107}, {"member": "He", "r²SCAN+rVV10": -0.019, "HSE06+D3(BJ)": -0.029, "rev-vdW-DF2": -0.028, "RPBE+D3(0)": -0.037}, {"member": "Ne", "r²SCAN+rVV10": -0.088, "HSE06+D3(BJ)": -0.058, "rev-vdW-DF2": -0.054, "RPBE+D3(0)": -0.06}], "agreement": {"margin": 0.02, "all methods": {"on_each_member's_sign": {"agree": 2, "disagree": 0, "too_close_to_tell": 1}, "on_each_pair's_order": {"agree": 2, "disagree": 0, "too_close_to_tell": 1}}, "HSE06+D3(BJ) against r²SCAN+rVV10": {"on_each_member's_sign": {"agree": 2, "disagree": 0, "too_close_to_tell": 1}, "on_each_pair's_order": {"agree": 2, "disagree": 0, "too_close_to_tell": 1}, "mean_difference": -0.00733, "mean_absolute_difference_as_percent_of_the_mean_size": 44.3, "mean_absolute_difference_in_changes_between_members_as_percent_of_their_mean_size": 104.3}, "rev-vdW-DF2 against r²SCAN+rVV10": {"on_each_member's_sign": {"agree": 2, "disagree": 0, "too_close_to_tell": 1}, "on_each_pair's_order": {"agree": 2, "disagree": 0, "too_close_to_tell": 1}, "mean_difference": 0.00567, "mean_absolute_difference_as_percent_of_the_mean_size": 27.6, "mean_absolute_difference_in_changes_between_members_as_percent_of_their_mean_size": 62.3}, "RPBE+D3(0) against r²SCAN+rVV10": {"on_each_member's_sign": {"agree": 2, "disagree": 0, "too_close_to_tell": 1}, "on_each_pair's_order": {"agree": 2, "disagree": 0, "too_close_to_tell": 1}, "mean_difference": -0.00633, "mean_absolute_difference_as_percent_of_the_mean_size": 40.5, "mean_absolute_difference_in_changes_between_members_as_percent_of_their_mean_size": 82.6}}}]}